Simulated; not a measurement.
{"film": "amorphous In₂O₃", "defect": "an oxygen vacancy", "method": "Plane-wave PAW DFT in VASP 6.6.1, with the potentials In_d, Ga_d_GW, Zn, O and H, at 450 eV, in a periodic amorphous cell of about 72 metal atoms, made self-consistent at the one k-point (¼, ¼, ¼). Each run begins with a rough one in PBEsol, which in a charged cell gives a BRMIX warning, as it starts from neutral atoms. Every run is a single point at a structure that r²SCAN relaxed in our DFT code, in a cell that a learned potential had quenched. A defect's structure is a minimum from a search about one site. It needn't be the lowest there, nor its charge the stable one. The cell has one defect for about 100 O, and a uniform background cancels any charge. Its O are matched to the perfect film's by the least movement, which also names any vacant site, and a distance from the defect is from the nearest of that site and its H. r²SCAN and LAK are meta-GGAs, and HSE06 is a screened hybrid. A quadrupole coupling, as NMR sees it, is C_Q = eQV_zz/h, where V_zz is the largest principal value in size of the electric field gradient at the nucleus, with the atoms at rest and no spin. η is that tensor's asymmetry, from 0 to 1, and near 1 the sign of C_Q means little. Q is 2.85783 for ²H, −25.58 for ¹⁷O, 772 for ¹¹⁵In, 107 for ⁷¹Ga and 122 for ⁶⁷Zn, in mb (Pyykkö, Mol. Phys. 116, 1328, 2018), the last good to 8%. The cores are frozen, so their polarisation is left out. The atoms described are any H, any hydroxyl's O, the nearest metal to any H on metal and, where electrons are trapped, the nearby metal or pair of metals whose spheres gain most s electrons in r²SCAN. Beside an H, those must also match the metals that hold the electrons in our DFT code. If that leaves no O or no metal, the most changed one is added, which is that within 4 Å whose 1s level the defect moves most, up or down. In, Ga and Zn count as bonded to O within 2.65, 2.35 and 2.5 Å, and to H within 2.45, 2.2 and 2.25, and H to O within 1.3.", "film's_making": "The film is modelled by 7 cubic, periodic and stoichiometric cells of 180 atoms, with no surface and no hydrogen of their own. A learned potential cooled each from a melt, at 30 K/ps from 1,900 to 700 K, at no pressure. Most compositions were cooled more slowly, but those like this one then tend to crystallise. 5 more of this film's cells were dropped for beginning to crystallise. r²SCAN relaxed the cells to zero pressure, though a cube keeps a shear stress of about 1 GPa, and aged them: it put a vacancy (neutral, and +2) or a proton at each O, or a hydride beside each metal atom, relaxed, undid that and relaxed again, and kept any form that was over 0.04 eV lower with no O–O or metal–metal bond. A wider search can still find lower ones. A sputtered or ALD film isn't made so, and its structure may differ.", "known_errors": "Against PySCF's r²SCAN with all electrons in 11 small molecules, the gradients at In, Ga and Zn were on average 10 to 12% too small with the usual potentials, and 2 to 4% with semicore ones, which free the next s and p shells. With either they were about 4% too small at O, and 3% too large at H. In four cells of amorphous InGaZnO₄, semicore potentials raised In's by 10%, Ga's by 9% and Zn's by 4%. No value here is corrected for that. In five defects' cells with the usual potentials, a cutoff of 600 eV or four k-points moved an element's in r²SCAN by under 1% on average. No larger cell was tried, and no second code has repeated a film.", "lab_check": "Against seven measured couplings of Zn, Ga and O in crystalline oxides and hydroxides, r²SCAN's median miss was 20%, which misses our bar of 15%, LAK's 20% and HSE06's 18%. r²SCAN's were 20 to 26% too small at three Ga, 43% at the one Zn, and up to 17% too large at three O. With semicore potentials, which we tried afterwards, its median miss was 18%. We found none at In or H, or in a film.", "series": "Quadrupole couplings: oxygen vacancies in amorphous In₂O₃", "cell": {"name": "cell 4, site 148", "atoms_with_no_defect": "In72 O108", "side_Å": 13.44, "film's_density_g/cm³": 6.77}, "charge": "0", "metals_about_the_vacant_site_in_the_perfect_film": "In4", "atoms_within_4_Å_of_the_defect_or_described_below,_by_their_numbers_in_this_cell,_xyz_in_Å": "the vacant site: 0.00 0.00 0.00; In 23: -0.16 0.71 1.38; In 36: 1.30 -1.06 -0.66; In 5: 0.31 1.90 -1.38; In 50: -1.96 -0.92 -1.19; O 164: -1.64 0.96 -1.92; O 146: 0.96 0.20 -2.53; O 108: -0.71 2.60 0.30; O 86: -2.33 0.68 1.32; O 79: -0.42 -2.45 -1.48; O 142: -2.21 -2.12 0.51; O 175: 1.28 -2.87 0.52; O 150: 0.00 -0.27 3.21; O 113: 1.33 2.07 2.30; O 96: 2.22 2.44 -0.75; O 87: 3.39 -0.44 -0.58; O 155: 2.76 -0.67 2.09; In 16: -3.07 1.95 -0.43; In 13: -0.67 -3.70 0.43; O 95: 2.24 -2.37 -2.22", "about_this_form": ["In r²SCAN this form's highest filled level lies 0.3 to 0.7 eV under the conduction edge. "], "nuclei": [{"nucleus": "¹⁷O of atom 164", "is": "the most changed O within 4 Å", "neighbours_(and_how_many_O_each_metal_has)": "In at 2.04 Å (5 O), In at 2.24 Å (5 O), In at 2.26 Å (6 O), In at 2.29 Å (7 O)", "from_the_defect_Å": 2.7, "in_the_perfect_film": "In at 2.07 Å (6 O), In at 2.24 Å (6 O), In at 2.25 Å (6 O), In at 2.28 Å (6 O)", "moved_from_there_Å": 0.12, "in_the_perfect_film_in_r²SCAN": {"C_Q_MHz": 3.41, "η": 0.42}, "C_Q_MHz": {"r²SCAN": 3.38, "LAK": 3.19, "HSE06": 3.6}, "η": {"r²SCAN": 0.38, "LAK": 0.36, "HSE06": 0.34}}, {"nucleus": "¹¹⁵In of atom 23", "is": "a metal with a share of the trapped electrons", "neighbours": "O at 2.08, 2.17, 2.22 and 2.25 Å; nearest metal In at 3.04 Å", "from_the_defect_Å": 1.56, "in_the_perfect_film": "O at 2.06, 2.11, 2.12, 2.16, 2.17 and 2.53 Å; nearest metal In at 3.16 Å", "moved_from_there_Å": 0.59, "s_electrons_gained_in_r²SCAN": 0.09, "in_the_perfect_film_in_r²SCAN": {"C_Q_MHz": 226, "η": 0.71}, "C_Q_MHz": {"r²SCAN": -168, "LAK": -169, "HSE06": -178}, "η": {"r²SCAN": 0.19, "LAK": 0.21, "HSE06": 0.2}}, {"nucleus": "¹¹⁵In of atom 36", "is": "a metal with a share of the trapped electrons", "neighbours": "O at 2.16, 2.19, 2.24, 2.28 and 2.36 Å; nearest metal In at 3.07 Å", "from_the_defect_Å": 1.8, "in_the_perfect_film": "O at 2.05, 2.13, 2.13, 2.16, 2.29 and 2.31 Å; nearest metal In at 3.17 Å", "moved_from_there_Å": 0.27, "s_electrons_gained_in_r²SCAN": 0.07, "in_the_perfect_film_in_r²SCAN": {"C_Q_MHz": -173, "η": 0.87}, "C_Q_MHz": {"r²SCAN": 133, "LAK": 141, "HSE06": 143}, "η": {"r²SCAN": 0.58, "LAK": 0.75, "HSE06": 0.63}}], "other_atoms_within_4_Å": {"columns": "the atom (and its neighbours), its distance from the defect in Å, C_Q in MHz in the perfect film in r²SCAN, the same here in r²SCAN, LAK and HSE06, and η here in r²SCAN", "rows": ["In 5 (5 O, was 6 O) 2.37 120 245 241 258 0.29", "In 50 (5 O, was 6 O) 2.48 -296 -276 -275 -292 0.21", "O 146 (In4) 2.71 2.93 2.98 2.72 3.23 0.53", "O 108 (In4) 2.72 -3.52 -4.15 -3.86 -4.35 0.53", "O 86 (In4) 2.76 2.05 1.68 1.63 1.70 0.27", "O 79 (In4) 2.89 2.32 3.11 2.96 3.20 0.75", "O 142 (In4) 3.10 -2.35 -2.35 -2.35 -2.43 0.41", "O 175 (In3) 3.18 3.66 3.38 3.10 3.65 0.43", "O 150 (In3) 3.23 5.57 5.44 4.98 5.79 0.64", "O 113 (In4) 3.37 -1.98 2.65 2.43 2.81 0.66", "O 96 (In3) 3.38 4.82 4.94 4.57 5.27 0.15", "O 87 (In4) 3.47 -2.87 -2.69 -2.56 -2.81 0.90", "O 155 (In3) 3.52 4.45 4.22 3.95 4.47 0.55", "In 16 (7 O, was 6 O) 3.66 -142 -110 -109 -117 0.89", "In 13 (6 O) 3.79 155 153 150 162 0.28", "O 95 (In4) 3.94 1.57 1.53 1.42 1.62 0.91"]}, "run_times": ["r²SCAN ground state, with core levels and field gradients, in VASP, 2 runs (179 to 180 atoms): 687 to 721 s each on 16 vCPUs (AMD EPYC, Intel Xeon).", "LAK ground state, with core levels and field gradients, in VASP (179 atoms): 1,386 s on 16 vCPUs (AMD EPYC).", "HSE06 ground state, with core levels and field gradients, in VASP (179 atoms): 2,349 s on 16 vCPUs (Intel Xeon)."]}